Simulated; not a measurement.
{"formula": "SrGdF5", "space_group": "C2/c", "property": "relaxed structure and formation energy", "method": {"name": "r²SCAN", "program": "dft", "known_error": "On oxides and halides in our tests, it missed measured formation enthalpies by 0.07 eV per atom and volumes by 1% on average. Its competing phases and elements may have used any of our builds. Put on one zero, their energies agreed within 0.13 meV per atom in nine of ten, but about one magnetic run in fifty ended in another state."}, "notes": ["A learned potential took the relaxation's first steps, and DFT finished it. No distortion of lower symmetry was looked for, except any that an order of spins or orbitals brings, so the crystal may be unstable against one.", "The hull is built from a list of measured and predicted phases of these elements, in the same method. Most of those were relaxed by a learned potential and then loosely by DFT, which in a few left the potential's cell as it was.", "A label such as F1 counts that element's sites, in the structure's order.", "Our list of phases has no other structure of this formula, so none was compared.", "The gap of a halide in r²SCAN is typically 25 to 35% too narrow, by our tests.", "r²SCAN can choose the wrong magnetic order, or give one to a crystal that really has none."], "caution": "Some of these results are doubtful; see the notes after them.", "values": {"formation_energy_eV_per_atom": -4.327, "energy_above_hull_meV_per_atom": 11, "cohesive_energy_eV_per_atom": 5.79, "band_gap_eV": 6.47, "gap_is_direct": false, "least_direct_gap_eV": 6.49, "density_g_per_cm3": 5.76, "volume_Å3_per_atom": 13.98, "magnetic_order": "antiferromagnetic", "kind_of_order_is_decided_in_this_method": false, "net_moment_μB_per_formula_unit": 0.0, "dimensions_of_bonding": 3, "is_polar": false, "nearest_neighbours_Å": {"Gd–F": 2.29, "Sr–F": 2.53}, "neighbours": {"Sr": "10 F (8 at 2.53 to 2.63 and 2 at 2.98 Å)", "Gd": "8 F (2 at 2.29, 2 at 2.30 and 4 at 2.31 Å) [GdF₈ square antiprism]", "F1": "2 Gd at 2.30 Å (140° apart) and 2 Sr at 2.98 Å", "F2": "1 Gd at 2.31 Å and 3 Sr (1 at 2.53, 1 at 2.56 and 1 at 2.63 Å)", "F3": "2 Gd at 2.29 and 2.31 Å (110° apart) and 1 Sr at 2.58 Å"}, "shortest_distances_of_other_pairs_Å": {"Gd–Gd": 3.76, "Sr–Gd": 3.84}, "lowest_mixture_of_other_formulas": [{"formula": "GdF3", "space_group": "Pnma", "share_of_atoms": 0.571, "formation_energy_eV_per_atom": -4.412, "structure_is_by_analogy": true}, {"formula": "SrF2", "space_group": "Fm-3m", "share_of_atoms": 0.429, "formation_energy_eV_per_atom": -4.24, "structure_is_from": "the Materials Project"}], "energy_above_that_mixture_meV_per_atom": 11}, "structure": {"cell": {"a": 4.321, "b": 15.826, "c": 5.734, "beta": 93.15}, "sites": [["Sr", "4e", 0, 0.1779, 0.25], ["Gd", "4e", 0, 0.4233, 0.25], ["F", "4e", 0, 0.8732, 0.25], ["F", "8f", 0.0073, 0.3091, -0.002], ["F", "8f", 0.2381, 0.4602, 0.6053]], "relaxed_in": "r²SCAN", "before_relaxation": {"source": "a calculated one, made by putting other elements into a structure from the Materials Project or the Crystallography Open Database and relaxing it with the learned potential PET-OMat", "space_group": "C2/c", "cell": {"a": 4.367, "b": 16.007, "c": 5.832, "beta": 93.51}, "sites": [["Sr", "4e", 0, 0.178, 0.25], ["Gd", "4e", 0, 0.4241, 0.25], ["F", "4e", 0, 0.8754, 0.25], ["F", "8f", 0.0067, 0.3095, 0], ["F", "8f", 0.2354, 0.4601, 0.6046]]}}, "notes_on_the_results": {"notes": ["The lowest orders that were compared lie within 1 meV per magnetic atom of each other, so in this method the crystal would order only below about 10 K, if at all, unless other pairs of spins couple more strongly.", "Through its 10 F, Sr shares faces with 2 Gd, edges with 6 Sr and 3 Gd, and corners with 2 Sr and 2 Gd. Through its 8 F, Gd shares faces with 2 Sr, edges with 3 Sr and 2 Gd, and corners with 2 Sr and 2 Gd.", "The formation energy is relative to fcc Sr (ferromagnetic in r²SCAN, unlike the real metal; the moments lower that metal by about 8 meV per Sr atom), ferromagnetic hcp Gd and F₂ molecules.", "The magnetic order is undecided, since the lowest states are too close to rank with confidence.", "The gap depends on the order: in r²SCAN and on the same k-points, another state, with a net moment of 7.0 μB per formula unit, has a gap that is 0.09 eV narrower.", "The band gap is indirect, from Γ to the zone-boundary point k = (0.5, 0.5, 0). The least direct gap lies at Γ. Here k is in the reciprocal axes of the conventional cell."]}, "run_times": {"relaxation_and_ground_state": ["r²SCAN single point, 7 runs (spin-polarised): from 7 s (14 atoms, 40 k-points, light settings) to 24 s (14 atoms, 48 k-points) on 4 vCPUs, summing to 1.8 min.", "r²SCAN single point, 7 runs (spin-polarised): from 8 s (28 atoms, 18 k-points, light settings) to 38 s (14 atoms, 216 k-points) on 16 vCPUs (Intel Xeon), summing to 1.8 min.", "r²SCAN relaxation (14 atoms, 48 k-points, spin-polarised, 7 steps): 21 s on 16 vCPUs (Intel Xeon).", "r²SCAN single point with band energies, 2 runs (14 atoms, 216 k-points, spin-polarised): 38 s (bands at 121 k-points) and 39 s (bands at 29 k-points) on 16 vCPUs (Intel Xeon).", "Together these used 62 vCPU-minutes."]}}